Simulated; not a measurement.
{"formula": "LaO(NO3)", "space_group": "Pcca", "property": "lattice thermal conductivity", "of": {"temperature_K": 300}, "method": {"name": "the phonons' Boltzmann equation with three-phonon, four-phonon and isotope scattering, and wave-like tunnelling between branches, on forces from r²SCAN+rVV10", "program": "Our DFT code, phono3py 4.13 and FourPhonon 1.3, with our own scripts for the force constants", "known_error": "In our tests near 300 K, some in PBEsol, crystals that were too anharmonic for this method or had imaginary modes came out at 0.3 to 4 times the measured value."}, "notes": ["The crystal is taken as perfectly ordered, and any mixing of its elements on one kind of site, as in a solid solution, would usually lower the conductivity, and greatly if their masses differ widely.", "An element's sites are numbered in the order in which the structure lists them.", "Wavevectors q are in the reciprocal axes of the conventional cell.", "The remaining notes are on the crystal's structure and ground state.", "Only estimates put some other structures of this formula higher, so one may still be lower. They rest partly on a stored DFT result in VASP's r²SCAN+rVV10, shifted by a fit to the scale of our DFT code's r²SCAN+rVV10, and partly on a structure that a learned potential relaxed, and DFT didn't.", "The gap in r²SCAN+rVV10 is typically 20 to 30% too narrow, by our tests."], "caution": "Some of these results are doubtful; see the notes after them.", "values": {"conductivity_W_per_m_K": null}, "structure": {"cell": {"a": 5.818, "b": 9.024, "c": 5.817}, "sites": [["La", "4c", 0, 0.1353, 0.25], ["N", "4c", 0, 0.6287, 0.25], ["O", "4c", 0, 0.4954, 0.25], ["O", "4d", 0.25, 0, 0.0107], ["O", "8f", 0.1303, 0.2965, 0.8835]], "relaxed_in": "r²SCAN+rVV10", "starting_structure": "a guess, made by putting other elements into another crystal's structure, and relaxing or resizing it with learned potentials"}, "ground_state": {"method": "r²SCAN+rVV10", "program": "our DFT code", "energy_above_hull_meV_per_atom": 0, "magnetic_order": "none"}, "notes_on_the_results": {"notes": ["The conductivity isn't settled, since the calculation gives its phonons a mean width of 15.9% of their frequencies, counting none as over 100%, which is too wide for the method, whose limit is 8%. That width may be the method's error, since the crystal has stiff bonds, with phonons up to 1628 cm⁻¹, and where such bonds swing, as in a molecular ion, this method can overstate four-phonon scattering. Without four-phonon scattering, whose calculated rates are unsure once they are so high, the mean width would be 3.5%. The fitted force constants give no imaginary phonon.", "Much of the heat would pass by tunnelling between modes, which this method overestimates in a crystal of weakly bound layers, chains or molecules. The solution itself came to 1.38 W/(m K), as a mean over directions. That and the figures below may be far off, and count as no values. In our tests, crystals that were too anharmonic mostly came out at 0.4 to 0.9 times their measured conductivities, but CuI at 4 times. The force constants were fitted to the forces in 58 randomly displaced supercells, with Born charges found by perturbation theory in our DFT code with r²SCAN.", "By direction, the solution came to 1.50 W/(m K) along a, 0.77 along b and 1.86 along c. The lowest isn't settled, since much of it is tunnelling between modes, which this method overestimates across weakly bound layers or chains.", "The heat capacity is 2.22 MJ/(m³ K). In displacements as large as classical thermal motion's, the cubic forces are 13% of the harmonic ones. The strongest bonds set that figure, which says little of a loosely held atom. Over all the modes, most of which carry little heat, the phonons' widths are on average 15.9% of their frequencies, and would be 3.5% without four-phonon scattering. Four-phonon collisions make 29% of the scattering of those that carry the heat.", "Half of the heat is carried by phonons below 184 cm⁻¹, and nine tenths below 433, in a spectrum that reaches 1628 and whose widest gap runs from 813 to 1061. Half is carried by free paths of over 2.2 nm, in modes that hold 3.4% of the heat capacity. Half is carried by phonons that are faster than 2.6 km/s, and half by those that live longer than 0.64 ps. These medians follow whichever modes still carry the heat, so more scattering can raise them.", "By frequency, in steps of 50 cm⁻¹ from zero, the shares of the heat are 29, 12, 6, 4, 1, 5, 14, 14, 5 and 5%, with 4% above 500. By branch, counted from the lowest at each wavevector, the first 6 carry 18, 11, 4, 2, 0 and 1%, and the other 66 together 64%.", "These are the 8 modes with the largest shares of the heat on this mesh of 245 wavevectors, each with its number of equivalent wavevectors, its frequency, speed and lifetime, and their joint share: branch 1 at q = (0, 0, 1/7), ×2, 22 cm⁻¹, 2.6 km/s, 25 ps, 4.2%; branch 1 at q = (1/7, 0, 0), ×2, 22 cm⁻¹, 2.7 km/s, 11 ps, 2.0%; branch 2 at q = (0, 0, 1/7), ×2, 22 cm⁻¹, 2.5 km/s, 12 ps, 1.9%; branch 2 at q = (0, 1/5, 1/7), ×4, 30 cm⁻¹, 2.7 km/s, 5.5 ps, 1.6%; branch 1 at q = (1/7, 0, 1/7), ×4, 32 cm⁻¹, 2.7 km/s, 5.0 ps, 1.5%; branch 43 at q = (0, 1/5, 1/7), ×4, 389 cm⁻¹, 12 km/s, 0.46 ps, 1.4%; branch 43 at q = (0, 2/5, 1/7), ×4, 359 cm⁻¹, 10 km/s, 0.57 ps, 1.4%; branch 2 at q = (1/7, 1/5, 1/7), ×8, 41 cm⁻¹, 2.7 km/s, 2.4 ps, 1.3%. The modes nearest Γ also stand for the longer waves that the mesh misses, so their shares, and those of the lowest frequencies, depend on the mesh. The four-phonon rates are sampled at random, so the lifetime and share of a mode that is scattered mostly that way can be far off.", "It would be 64% higher without four-phonon scattering, 1% higher with one isotope of each element, and 1% lower by relaxation times, which treat every collision as resisting the flow. The rise without four-phonon scattering is more than those collisions' share suggests, partly since it rests on modes with little other scattering, which are sampled coarsely. Tunnelling between modes gives 37% of it, or 0.51 W/(m K), which is left out of the shares of the heat above. Our own correction for the longest sound waves, which phono3py's mesh samples poorly, gives 6% of the conductivity. In grains of 100 nm, whose walls scatter every phonon, it is 1.32 W/(m K), or 96% as much. That includes 0.51 W/(m K) of tunnelling, which was calculated again with the walls' scattering added to the modes' widths. Of the heat in those grains, tunnelling aside, half is carried below 233 cm⁻¹ and nine tenths below 437, and the lowest three branches carry 30%. Tunnelling isn't calculated again for the mean values without four-phonon scattering and with one isotope of each element, but is held at 0.51 W/(m K).", "By the fitted force constants, the lowest optical mode at Γ is 49 cm⁻¹, with 84% of its kinetic energy on O (45% on O3 and 39% on O1) and 14% on N; and the lowest mode of the waves that double the cell, at q = (0, 1/2, 0), is 33 cm⁻¹, moving the atoms mostly along c, with 60% of its kinetic energy on La and 34% on O (24% on O3). Under 40 cm⁻¹ the fit can be off by tens of cm⁻¹, and can hide a weak instability. A mode can be low because its atoms are heavy, so these shares needn't show which atom is held most loosely.", "At 300 K its phonons are strongly damped. Heat then also shifts their frequencies, which is left out, and can change the value by a third or more. The widths and the four-phonon share may be too high, and the conductivity too low, since the crystal has stiff bonds, with phonons up to 1628 cm⁻¹, and where such bonds swing, as in a molecular ion, this method can overstate four-phonon scattering.", "A separate calculation of its harmonic spectrum, by frozen waves, found no imaginary mode at its own wavevectors."]}, "run_times": {"this_property": ["Drawing of randomly displaced supercells: 3 s on 4 vCPUs (AMD EPYC).", "Our DFT code, r²SCAN+rVV10 single point, 62 runs: from 9 s (72 atoms, 4 k-points) to 30 s (120 atoms, 6 k-points) on 16 vCPUs (AMD EPYC), summing to 19 min.", "Our DFT code, r²SCAN DFPT permittivity and Born charges with their ground state (24 atoms, 36 k-points, further k-points of its own for the field's response): 18 s on 16 vCPUs (AMD EPYC).", "phono3py and FourPhonon, phonon Boltzmann transport with three-phonon scattering and randomly sampled four-phonon processes, after a fit of force constants to given forces (24 atoms, 245 three-phonon q-points): 6.3 min on 16 vCPUs (Intel Xeon).", "Together these used 6.9 vCPU-hours."]}}